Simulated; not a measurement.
{"material": "ScOs3B4", "space_group": "Cmcm (63)", "method": "Plane-wave PAW DFT in our DFT code, on a perfect, fully ordered crystal, which may really be disordered, or stable only at another pressure or temperature. The main method, r²SCAN, relaxed it at 0 K within its space group, and searched its primitive cell for a lower electronic or magnetic state. Its Fermi surface is in r²SCAN, PBEsol, LAK (the meta-GGA of Lebeda, Aschebrock and Kümmel), HSE06 and r²SCAN with spin–orbit coupling, all from that structure and any moments, with no further search. Spin–orbit coupling is left out unless it's named. The interpolated bands were cut into sheets at a row of energies, for a thermal mean at 295 K, and Chambers's formula was summed over the electrons' semiclassical orbits on them, without magnetic breakdown. Except in any section on phonons, the scattering isn't calculated. Every state is assumed to have either the same mean free path λ or the same relaxation time, whose size then cancels from the weak-field Hall coefficient. The Hall tensors for assumed scattering in r²SCAN, PBEsol, LAK, HSE06 and r²SCAN with spin–orbit coupling, at 295 and 0 K, and any bands' parts of them, come instead from further runs, in which our own code summed the weak-field limit of Chambers's formula over the sheets' triangles, with no orbits. Those sheets were cut at the usual accuracy.", "definitions": "The Hall tensor R is that of E = (R B) × J, and is negative for electrons. Its mean is a third of its trace. The Hall density is 1/|eR|, from that mean, and counts the carriers only for a single round pocket. ρλ is the resistivity times an equal path, and its mean is that of the mean conductivity. The Hall mobility is the size of the mean R over the mean resistivity, so in an anisotropic metal it mixes directions. It's left out where the anisotropy is extreme, or puts it above the mobility for every choice of axes. The ballistic conductance is per area of the named plane. x lies along a, y in the plane of a and b, and z at right angles to both.", "tests": "Our tests, as shares of a Hall tensor's largest component (or of 0.5e-10 m³/C, if that is more), for assumed scattering: in the main method, finer meshes and sheets moved about 4,000 metals' tensors at 0 K by a median 0.3%, about one in 100 by over 10%, and the worst by 56%. Our own sum over the triangles stands in for the orbits where the usual sheets failed, where ρλ differs over tenfold between directions, or where the tensors at 0 and 295 K lie very far apart. In PBEsol, VASP with BoltzTraP2 repeated 131 cells of up to 8 atoms within a median 2.5% for equal paths and 5% for equal times, though a tenth were over about 20% off, and the worst 73%. The finer settings moved the mean transverse magnetoresistance at 100 T nm by a median 0.3% of itself and up to 20%, where it's over 0.001%. HSE06's k-mesh is twice as coarse as the others', and neither it nor the phonons' meshes were tested.", "lab_check": "Our Hall coefficients missed their lab check, which was fixed beforehand for equal paths. In 15 nonmagnetic compounds at room temperature, two of them silicides and none an aluminide, the main method's differed from the measured ones by a median 59%, with one sign wrong, and 5 of 14 elements' signs were wrong too. For equal times the compounds' differed by 57%, with no sign wrong. With the phonons' own scattering they differed by 39%, with no sign wrong, in the 14 that gave a value. Most of the measurements are of films or were read off figures, and three doubtful ones were left out. Other studies of three of our worst misses, which we looked for only afterwards, differ from those used by up to tenfold and lie nearer to ours, so these figures may overstate our errors up to twofold.", "doubts": ["Some of these results are doubtful; see the notes after them."], "with_the_phonons'_scattering": "Its phonons weren't calculated, so its stability is unchecked too.", "Hall_coefficient_at_295_K_for_assumed_scattering_1e-10_m3_C": {"r²SCAN": {"equal_mean_free_paths": {"field along a": 11.1, "field along b": 0.109, "field along c": 0.868, "mean": 4.04}, "equal_relaxation_times": {"field along a": 5.1, "field along b": -0.616, "field along c": -9.63, "mean": -1.72}}, "PBEsol": {"equal_mean_free_paths": {"field along a": 6.66, "field along b": 0.856, "field along c": -3.79, "mean": 1.24}, "equal_relaxation_times": {"field along a": 3.72, "field along b": 0.415, "field along c": -10.6, "mean": -2.15}}, "LAK": {"equal_mean_free_paths": {"field along a": 15.5, "field along b": -1.49, "field along c": 5.7, "mean": 6.56}, "equal_relaxation_times": {"field along a": 3.66, "field along b": -1.85, "field along c": -10.9, "mean": -3.03}}, "HSE06": {"equal_mean_free_paths": {"field along a": 9.0, "field along b": -3.69, "field along c": -0.537, "mean": 1.59}, "equal_relaxation_times": {"field along a": 0.156, "field along b": -2.83, "field along c": -14.5, "mean": -5.71}}, "r²SCAN with spin–orbit coupling": {"equal_mean_free_paths": {"field along a": 8.34, "field along b": 0.594, "field along c": -2.24, "mean": 2.23}, "equal_relaxation_times": {"field along a": 4.81, "field along b": -0.184, "field along c": -9.81, "mean": -1.73}}}, "its_mean_for_equal_paths": {"sign": "All 5 methods with a value have it positive, though they share that assumption.", "range_across_methods_1e-10_m3_C": 5.32, "as_percent_of_their_mean_size": 170.0, "equal_times_give_the_opposite_sign_in": ["r²SCAN", "PBEsol", "LAK", "HSE06", "r²SCAN with spin–orbit coupling"]}, "by_band_in_r²SCAN_for_equal_paths": {"about": "The bands near the Fermi level, upwards in energy, but for those with next to no part. Two that a screw axis sticks together on a face of the zone count as one.", "bands": [{"percent_of_the_conductivity": 11.3, "part_of_the_mean_Hall_coefficient_1e-10_m3_C": 5.75}, {"percent_of_the_conductivity": 88.7, "part_of_the_mean_Hall_coefficient_1e-10_m3_C": -1.72}]}, "magnetoresistance": {"about": "The rise of the resistivity in a field, in % and to no finer than 0.001, for equal paths. It depends only on the field times the path. A mean is over fields and currents along x, y and z. These values have no lab check.", "transverse_mean": {"r²SCAN": {"100 T nm": 0.54, "1000 T nm": 28.0}, "PBEsol": {"100 T nm": 0.53, "1000 T nm": 28.0}, "LAK": {"100 T nm": 0.53, "1000 T nm": 27.0}, "HSE06": {"100 T nm": 0.48, "1000 T nm": 23.0}, "r²SCAN with spin–orbit coupling": {"100 T nm": 0.58, "1000 T nm": 30.0}}, "longitudinal_mean": {"r²SCAN": {"100 T nm": 0.16, "1000 T nm": 7.7}, "PBEsol": {"100 T nm": 0.19, "1000 T nm": 9.3}, "LAK": {"100 T nm": 0.14, "1000 T nm": 7.1}, "HSE06": {"100 T nm": 0.17, "1000 T nm": 9.5}, "r²SCAN with spin–orbit coupling": {"100 T nm": 0.18, "1000 T nm": 5.1}}, "in_r²SCAN_at_100_T_nm": {"field along x": {"current along x": 0.021, "current along y": 1.4, "current along z": 0.083}, "field along y": {"current along x": 0.41, "current along y": 0.44, "current along z": 0.48}, "field along z": {"current along x": 0.039, "current along y": 0.85, "current along z": 0.013}}}, "Fermi_surface": {"r²SCAN": {"rho_lambda_1e-16_ohm_m2": {"along a": 20.6, "along b": 333.0, "along c": 17.5, "mean": 27.6}, "mean_speed_1e5_m_s": 4.21, "ballistic_conductance_1e15_S_m2": {"(001)": 0.34, "(100)": 0.311, "(010)": 0.069, "(110)": 0.302, "(101)": 0.317, "(011)": 0.268, "(111)": 0.309}}, "PBEsol": {"rho_lambda_1e-16_ohm_m2": {"along a": 19.3, "along b": 363.0, "along c": 16.6, "mean": 26.1}, "mean_speed_1e5_m_s": 4.01, "ballistic_conductance_1e15_S_m2": {"(001)": 0.361, "(100)": 0.335, "(010)": 0.0695, "(110)": 0.325, "(101)": 0.338, "(011)": 0.284, "(111)": 0.329}}, "LAK": {"rho_lambda_1e-16_ohm_m2": {"along a": 22.2, "along b": 388.0, "along c": 18.5, "mean": 29.5}, "mean_speed_1e5_m_s": 4.45, "ballistic_conductance_1e15_S_m2": {"(001)": 0.318, "(100)": 0.288, "(010)": 0.0611, "(110)": 0.28, "(101)": 0.296, "(011)": 0.253, "(111)": 0.288}}, "HSE06": {"rho_lambda_1e-16_ohm_m2": {"along a": 23.3, "along b": 599.0, "along c": 20.1, "mean": 31.8}, "mean_speed_1e5_m_s": 5.24, "ballistic_conductance_1e15_S_m2": {"(001)": 0.292, "(100)": 0.27, "(010)": 0.049, "(110)": 0.262, "(101)": 0.279, "(011)": 0.23, "(111)": 0.271}}, "r²SCAN with spin–orbit coupling": {"rho_lambda_1e-16_ohm_m2": {"along a": 20.0, "along b": 369.0, "along c": 16.9, "mean": 26.8}, "mean_speed_1e5_m_s": 4.11, "ballistic_conductance_1e15_S_m2": {"(001)": 0.351, "(100)": 0.321, "(010)": 0.0677, "(110)": 0.312, "(101)": 0.327, "(011)": 0.276, "(111)": 0.318}}}, "at_0_K": {"Hall_coefficient_1e-10_m3_C": {"r²SCAN": {"equal_mean_free_paths": {"field along a": 7.14, "field along b": -0.235, "field along c": 1.25, "mean": 2.72}, "equal_relaxation_times": {"field along a": 5.52, "field along b": -0.733, "field along c": -9.08, "mean": -1.43}}}, "largest_change_of_a_component_with_finer_meshes_and_sheets_in_r²SCAN": {"equal_mean_free_paths": {"1e-10_m3_C": 0.028, "percent_of_the_largest_component": 0.4}, "equal_relaxation_times": {"1e-10_m3_C": 0.024, "percent_of_the_largest_component": 0.3}}}, "copper_calculated_likewise": {"Hall_coefficient_at_295_K_1e-10_m3_C": {"with_the_phonons'_scattering": {"r²SCAN": -0.399, "PBEsol": -0.389, "RPBE": -0.477}, "equal_mean_free_paths": {"r²SCAN": -0.357, "PBEsol": -0.358, "LAK": -0.35, "HSE06": -0.375}, "equal_relaxation_times": {"r²SCAN": -0.452, "PBEsol": -0.453, "LAK": -0.444, "HSE06": -0.472}}, "transverse_magnetoresistance_at_100_T_nm_percent": {"r²SCAN": 0.027, "PBEsol": 0.027, "LAK": 0.027, "HSE06": 0.028}}, "structure_in_r²SCAN": {"conventional_cell": {"lengths_A": [2.9468, 11.8007, 9.8163], "angles_deg": [90.0, 90.0, 90.0]}, "primitive_vectors_A": [[1.4734, -5.9003, 0.0], [1.4734, 5.9003, 0.0], [0.0, 0.0, 9.8163]], "fractional_sites": [["Sc", 0.0, 0.0, 0.0], ["Sc", 0.0, 0.0, 0.5], ["Os", 0.5114, 0.4886, 0.25], ["Os", 0.4886, 0.5114, 0.75], ["Os", 0.7013, 0.2987, 0.6083], ["Os", 0.2987, 0.7013, 0.1083], ["Os", 0.7013, 0.2987, 0.8917], ["Os", 0.2987, 0.7013, 0.3917], ["B", 0.8713, 0.1287, 0.25], ["B", 0.1287, 0.8713, 0.75], ["B", 0.1498, 0.8502, 0.25], ["B", 0.8502, 0.1498, 0.75], ["B", 0.6568, 0.3432, 0.1085], ["B", 0.3432, 0.6568, 0.6085], ["B", 0.6568, 0.3432, 0.3915], ["B", 0.3432, 0.6568, 0.8915]]}, "notes_on_the_results": {"doubts": ["In HSE06 the program warned of a possible lower state, with a gap or unpaired spins, though true metals can get that warning too. None was searched for.", "The mean Hall coefficient's sign depends on the scattering: r²SCAN's for equal paths is the opposite of that for equal times, and so may be wrong.", "In r²SCAN its ρλ differs 19-fold between directions, so a polycrystal's Hall coefficient can lie far from this mean.", "In PBEsol, LAK, HSE06 and r²SCAN with spin–orbit coupling it conducts so poorly in some direction that the Hall components with the current or the Hall voltage along it, and so their mean, may be numerically unsure."]}, "run_times": ["r²SCAN relaxation of the crystal, with a search for lower electronic states, in our DFT code (16 atoms): 676 s on 32 vCPUs (AMD EPYC 9755).", "r²SCAN Fermi sheets at 295 K, with their orbits in a magnetic field, in our DFT code (16 atoms): 50 s on 16 vCPUs (AMD EPYC).", "r²SCAN Fermi sheets at 0 K, with their orbits in a magnetic field, in our DFT code, 2 runs (16 atoms): 59 to 240 s each on 16 vCPUs (Intel Xeon).", "PBEsol Fermi sheets at 295 K, with their orbits in a magnetic field, in our DFT code (16 atoms): 42 s on 16 vCPUs (AMD EPYC).", "LAK Fermi sheets at 295 K, with their orbits in a magnetic field, in our DFT code (16 atoms): 111 s on 16 vCPUs (Intel Xeon).", "HSE06 Fermi sheets at 295 K, with their orbits in a magnetic field, in our DFT code (16 atoms): 379 s on 16 vCPUs (Intel Xeon).", "r²SCAN with spin–orbit coupling Fermi sheets at 295 K, with their orbits in a magnetic field, in our DFT code (16 atoms): 411 s on 16 vCPUs (Intel Xeon).", "r²SCAN Fermi sheets at 295 K, for the sum over their triangles, in our DFT code (16 atoms): 124 s on 16 vCPUs (AMD EPYC).", "PBEsol Fermi sheets at 295 K, for the sum over their triangles, in our DFT code (16 atoms): 81 s on 16 vCPUs (AMD EPYC).", "LAK Fermi sheets at 295 K, for the sum over their triangles, in our DFT code (16 atoms): 263 s on 16 vCPUs (Intel Xeon).", "HSE06 Fermi sheets at 295 K, for the sum over their triangles, in our DFT code (16 atoms): 535 s on 16 vCPUs (AMD EPYC).", "r²SCAN with spin–orbit coupling Fermi sheets at 295 K, for the sum over their triangles, in our DFT code, in which at least one calculation stopped for want of memory (16 atoms): 583 s on 16 vCPUs (Intel Xeon).", "r²SCAN with spin–orbit coupling Fermi sheets at 295 K, for the sum over their triangles, in our DFT code (16 atoms): 340 s on 32 vCPUs (AMD EPYC).", "r²SCAN Fermi sheets at 0 K, for the sum over their triangles, in our DFT code (16 atoms): 99 s on 16 vCPUs (AMD EPYC)."]}